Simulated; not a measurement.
{"formula": "KBaAsO4", "space_group": "Pnma", "property": "surface energy and band edges", "of": {"face": "(2 1 0)", "termination": "O, with O at 0.70 Å beneath it as cut"}, "method": {"name": "r²SCAN on a slab, with HSE06 for the band edges that are marked so", "program": "dft", "known_error": "In our tests on ten faces, ionisation energies were on average 0.4 eV off in HSE06 and 0.8 in r²SCAN, and up to 1.1 and 1.7 too low (MgO), and seven faces' affinities 0.3 and 0.4 eV off on average, and up to 0.9 and 1.2; the surface energy is untested."}, "notes": ["The band edges are the crystal's own, and leave out the face's states in the gap.", "The cut isn't flat, but goes round some atoms.", "The cut breaks 16.5 K–O (2.71 to 3.27 Å) and 11.0 Ba–O (2.68 to 3.19 Å) bonds per nm², for the two new faces together.", "The slab is bare and stoichiometric. A learned potential (PET-OMat) chose its cut and starting positions, from which r²SCAN relaxed it, with its middle held. A reconstruction may have been missed.", "The remaining notes are on the crystal's structure and ground state.", "The gap in r²SCAN is typically 20 to 30% too narrow, by our tests."], "structure": {"cell": {"a": 7.787, "b": 5.875, "c": 10.334}, "sites": [["K", "4c", 0.1635, 0.25, 0.0796], ["Ba", "4c", 0.4947, 0.25, 0.8021], ["As", "4c", 0.229, 0.25, 0.4184], ["O", "4c", 0.0116, 0.25, 0.4224], ["O", "4c", 0.3087, 0.25, 0.5716], ["O", "8d", 0.2022, 0.5131, 0.8413]], "relaxed_in": "r²SCAN", "starting_structure": "a calculated one from the Materials Project", "slab": {"atoms": 168, "thickness_A": 19.5, "surface_cell": {"a": 10.33, "b": 14.1, "gamma": 90.0}}}, "values": {"surface_energy_J_per_m2": 0.52, "ionisation_energy_eV": 6.57, "electron_affinity_eV": 1.61, "ionisation_energy_hse06_eV": 7.39, "electron_affinity_hse06_eV": 1.36, "gap_at_face_eV": 4.55, "filled_surface_states_above_valence_top_eV": 0.4, "tensile_surface_stress_averaged_over_directions_N_per_m": 0.2, "outer_atoms_move_out_from_slab_middle_A": {"O": -0.25}}, "ground_state": {"method": "r²SCAN", "program": "dft", "energy_above_hull_meV_per_atom": 0, "magnetic_order": "none"}, "run_times": {"this_property": ["The learned potential PET-OMat, first guess at the structure, which DFT may not use (28 atoms): 11 s on 4 vCPUs (Intel Xeon).", "The learned potential PET-OMat, screening and relaxations of candidate slabs, 3 runs (at most 128 atoms): from 80 s (1 face) to 12 min (13 faces) on 16 vCPUs (Intel Xeon), summing to 21 min.", "r²SCAN relaxation in a fixed cell (112 atoms, 4 k-points, cell with vacuum, 6 steps): 6 s on one H100 GPU.", "r²SCAN relaxation in a fixed cell, 6 runs (cell with vacuum): from 22 s (56 atoms, 6 k-points, 6 steps) to 2.3 min (84 atoms, 6 k-points, 7 steps) on 16 vCPUs, summing to 6.8 min.", "r²SCAN relaxation in a fixed cell (28 atoms, 9 k-points, cell with vacuum, 6 steps): 29 s on 4 vCPUs (AMD EPYC 9R45).", "r²SCAN single point, 6 runs: from 23 s (28 atoms, 6 k-points, cell with vacuum) to 2.2 min (112 atoms, 4 k-points, cell with vacuum) on 4 vCPUs, summing to 5.5 min.", "r²SCAN single point, 9 runs (cell with vacuum): from 14 s (56 atoms, 8 k-points) to 90 s (168 atoms, 4 k-points) on 16 vCPUs, summing to 5.8 min.", "r²SCAN single point with band energies, 4 runs (cell with vacuum): from 68 s (56 atoms, 12 k-points, bands at 22 k-points) to 4.8 min (168 atoms, 4 k-points, bands at 12 k-points) on 16 vCPUs, summing to 8.7 min.", "r²SCAN single point with band energies (28 atoms, 18 k-points, bands at 1 k-point): 13 s on 4 vCPUs (AMD EPYC).", "HSE06 single point with band energies (28 atoms, 18 k-points, bands at 1 k-point): 19 s on 16 vCPUs (AMD EPYC).", "HSE06 single point, 4 runs (cell with vacuum): from 33 s (28 atoms, 6 k-points) to 4.8 min (56 atoms, 6 k-points) on 16 vCPUs, summing to 10 min.", "Together these used 15 vCPU-hours and 6 s of an H100.", "These runs were for 4 cuts of its faces together."]}}